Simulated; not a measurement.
{"formula": "Sc2FeZn6", "space_group": "C2/m", "property": "relaxed structure and formation energy", "method": {"name": "r²SCAN", "program": "dft", "known_error": "On magnetic metals in our tests, it missed measured formation enthalpies by 0.08 eV per atom and volumes by 2% on average. Its competing phases and elements may have used any of our builds. Put on one zero, their energies agreed within 0.13 meV per atom in nine of ten, but about one magnetic run in fifty ended in another state."}, "notes": ["A learned potential took the relaxation's first steps, and DFT finished it. No distortion of lower symmetry was looked for, except any that an order of spins or orbitals brings, so the crystal may be unstable against one.", "The hull is built from a list of measured and predicted phases of these elements, in the same method. Most of those were relaxed by a learned potential and then loosely by DFT, which in a few left the potential's cell as it was.", "In our tests the cohesive energies of 22 transition metals missed by 0.4 eV per atom on average, and a compound carries its elements' errors in proportion.", "The states at the Fermi level are averaged over about 0.1 eV.", "A label such as Zn1 counts that element's sites, in the structure's order.", "The formation energy is relative to hcp Sc (ferromagnetic in r²SCAN, unlike the real metal; the moments lower that metal by about 40 meV per Sc atom), ferromagnetic bcc Fe and hcp Zn.", "Our list of phases has no other structure of this formula, so none was compared.", "r²SCAN puts the magnetic metals Cr, Fe and Co too low in energy beside many of their compounds, so one that has been made can seem unstable, most of all where that element is among its competing phases. In our tests, the formation energies of CoSb, Co₂P, Zr₂Co, HfCo₂, FeGe, FeSi and Cr₃Si lay about 0.1 to 0.2 eV per atom above measured ones, but those of Pt's alloys with Cr or Fe (CrPt₃, FePt, FePt₃ and Fe₃Pt) lay about as far below.", "r²SCAN can give a metal moments that are too large, or that the real one lacks, and can choose the wrong order."], "caution": "Some of these results are doubtful; see the notes after them.", "values": {"formation_energy_eV_per_atom": -0.217, "energy_above_hull_meV_per_atom": 102, "cohesive_energy_eV_per_atom": 2.61, "band_gap_eV": 0.0, "states_at_fermi_level_per_eV_per_atom": 0.47, "unenhanced_sommerfeld_coefficient_mJ_per_K2_per_mol_of_atoms": 1.1, "density_g_per_cm3": 6.26, "volume_Å3_per_atom": 15.86, "magnetic_order": "antiferromagnetic", "kind_of_order_is_decided_in_this_method": true, "net_moment_μB_per_formula_unit": 0.0, "dimensions_of_bonding": 3, "is_polar": false, "nearest_neighbours_Å": {"Fe–Zn": 2.42, "Sc–Zn": 2.86}, "neighbours": {"Sc": "11 Zn at 2.86 to 3.29 Å, 3 Fe (1 at 3.05 and 2 at 3.30 Å) and 3 Sc (2 at 3.47 and 1 at 3.51 Å)", "Fe": "6 Zn (2 at 2.42 and 4 at 2.51 Å) and 6 Sc (2 at 3.05 and 4 at 3.30 Å) [icosahedron]", "Zn1": "1 Fe at 2.42 Å, 6 Zn (2 at 2.51, 2 at 2.55 and 2 at 2.79 Å) and 3 Sc (1 at 2.89 and 2 at 2.99 Å)", "Zn2": "1 Fe at 2.51 Å, 7 Zn at 2.51 to 3.27 Å and 4 Sc at 2.86 to 3.29 Å"}, "lowest_mixture_of_other_formulas": [{"formula": "ScZn3", "space_group": "Pnma", "share_of_atoms": 0.889, "formation_energy_eV_per_atom": -0.359, "structure_is_by_analogy": true}, {"formula": "Fe", "share_of_atoms": 0.111}], "energy_above_that_mixture_meV_per_atom": 102}, "structure": {"cell": {"a": 9.081, "b": 5.593, "c": 5.639, "beta": 94.39}, "sites": [["Sc", "4i", 0.3322, 0, 0.135], ["Fe", "2a", 0, 0, 0], ["Zn", "4i", 0.1624, 0, 0.6791], ["Zn", "8j", 0.0957, 0.2705, 0.3318]], "relaxed_in": "r²SCAN", "before_relaxation": {"source": "a calculated one from the Alexandria database", "space_group": "P-3m1", "cell": {"a": 5.403, "c": 5.765}, "sites": [["Sc", "2d", "1/3", "2/3", 0.127], ["Fe", "1a", 0, 0, 0], ["Zn", "6i", 0.1737, 0.8263, 0.676]]}}, "notes_on_the_results": {"notes": ["The crystal's relaxation began in space group P-3m1 with 9 atoms in the primitive cell, and didn't keep that symmetry.", "Against the structure on which the magnetic orders were first compared, the lowest one's relaxation strains the crystal by up to 5.9% and shifts atoms by up to 0.12 Å."]}, "run_times": {"relaxation_and_ground_state": ["The learned potential PET-OMat, first guess at the structure, which DFT may not use (9 atoms): 10 s on 4 vCPUs (AMD EPYC).", "r²SCAN single point, 4 runs (9 atoms): from 9 s (288 k-points, light settings) to 21 s (384 k-points, spin-polarised, light settings) on 4 vCPUs (AMD EPYC), summing to 56 s.", "r²SCAN single point, 7 runs (spin-polarised): from 8 s (18 atoms, 144 k-points, light settings) to 37 s (18 atoms, 360 k-points) on 16 vCPUs (AMD EPYC), summing to 1.8 min.", "r²SCAN relaxation, 3 runs (spin-polarised): from 15 s (9 atoms, 336 k-points, 6 steps) to 48 s (18 atoms, 144 k-points, 9 steps) on 16 vCPUs (AMD EPYC), summing to 84 s.", "r²SCAN single point with band energies (18 atoms, 360 k-points, bands at 222 k-points, spin-polarised): 80 s on 16 vCPUs (AMD EPYC).", "Together these used 77 vCPU-minutes."]}}